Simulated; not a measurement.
{"formula": "Na2CuP2O7", "space_group": "C2/c", "property": "shifts of the vibrations at Γ with pressure", "method": {"name": "harmonic modes at Γ, from force constants by displacements in r²SCAN, in cells with 2% less and more volume, with the shape and atoms relaxed, in the same magnetic order", "program": "The DFT code, with our own scripts for the modes and their slopes", "known_error": "We haven't tested a magnet's slopes against measurement, but in 14 insulators without moments, half of 62 measured slopes, all under 10 cm⁻¹ per GPa, were met within 0.4."}, "notes": ["A Grüneisen parameter is −d ln ν/d ln V, and a slope is that times the frequency over the bulk modulus, both at zero pressure and 0 K.", "In our tests, two codes' Grüneisen parameters differed by up to 0.15 for lines above 170 cm⁻¹, and mostly by up to 0.4 for those from 90 to 150, and none under 90 was compared. For a line near 90 cm⁻¹ that pressure softens fast, they were −5.9 and −4.4.", "Polar modes are taken at their transverse frequencies.", "The cell's angles change too, so the axes' changes needn't add up to the volume's.", "The remaining notes are on the crystal's structure and ground state.", "r²SCAN can choose the wrong magnetic order, or give one to a crystal that really has none."], "caution": "The crystal's structure or ground state is in some doubt; see the notes after the results.", "values": {"highest_mode_slope_cm-1_per_GPa": 7.6, "highest_mode_gruneisen_parameter": 0.29, "least_gruneisen_parameter_of_modes_from_50_cm-1": -1.1, "modes": [{"frequency_cm-1": 78, "symmetry": "Bu", "allowed_in": "infrared", "gruneisen_parameter": 0.8, "slope_cm-1_per_GPa": 1.4, "kinetic_energy_and_motion": "Cu 54%, O 37%"}, {"frequency_cm-1": 79, "symmetry": "Au", "allowed_in": "infrared", "gruneisen_parameter": 1.2, "slope_cm-1_per_GPa": 2.0, "kinetic_energy_and_motion": "O 62%, Cu 24%; bends P₂O₇ groups"}, {"frequency_cm-1": 101, "symmetry": "Bg", "allowed_in": "Raman", "gruneisen_parameter": 0.0, "slope_cm-1_per_GPa": 0.0, "kinetic_energy_and_motion": "O 88%; turns P₂O₇ groups"}, {"frequency_cm-1": 101, "symmetry": "Ag", "allowed_in": "Raman", "gruneisen_parameter": -1.1, "slope_cm-1_per_GPa": -2.3, "kinetic_energy_and_motion": "O 67%, Na 19%"}, {"frequency_cm-1": 108, "symmetry": "Bg", "allowed_in": "Raman", "gruneisen_parameter": 0.3, "slope_cm-1_per_GPa": 0.7, "kinetic_energy_and_motion": "O 52%, P 31%, Na 18%"}, {"frequency_cm-1": 111, "symmetry": "Au", "allowed_in": "infrared", "gruneisen_parameter": -0.3, "slope_cm-1_per_GPa": -0.8, "kinetic_energy_and_motion": "O 57%, P 15%"}, {"frequency_cm-1": 138, "symmetry": "Au", "allowed_in": "infrared", "gruneisen_parameter": 0.1, "slope_cm-1_per_GPa": 0.2, "kinetic_energy_and_motion": "Cu 80%, Na 15%"}, {"frequency_cm-1": 142, "symmetry": "Bg", "allowed_in": "Raman", "gruneisen_parameter": 0.6, "slope_cm-1_per_GPa": 1.9, "kinetic_energy_and_motion": "Na 50%, O 37%"}, {"frequency_cm-1": 143, "symmetry": "Bu", "allowed_in": "infrared", "gruneisen_parameter": 0.9, "slope_cm-1_per_GPa": 2.8, "kinetic_energy_and_motion": "O 56%, P 18%, Cu 18%; turns P₂O₇ groups"}, {"frequency_cm-1": 148, "symmetry": "Ag", "allowed_in": "Raman", "gruneisen_parameter": 2.0, "slope_cm-1_per_GPa": 6.3, "kinetic_energy_and_motion": "Na 63%, O 30%"}, {"frequency_cm-1": 163, "symmetry": "Ag", "allowed_in": "Raman", "gruneisen_parameter": 2.5, "slope_cm-1_per_GPa": 8.6, "kinetic_energy_and_motion": "Na 91%"}, {"frequency_cm-1": 164, "symmetry": "Au", "allowed_in": "infrared", "gruneisen_parameter": 2.8, "slope_cm-1_per_GPa": 9.9, "kinetic_energy_and_motion": "Na 85%"}, {"frequency_cm-1": 172, "symmetry": "Ag", "allowed_in": "Raman", "gruneisen_parameter": 0.54, "slope_cm-1_per_GPa": 2.0, "kinetic_energy_and_motion": "O 45%, Na 41%"}, {"frequency_cm-1": 181, "symmetry": "Bu", "allowed_in": "infrared", "gruneisen_parameter": 2.68, "slope_cm-1_per_GPa": 10.4, "kinetic_energy_and_motion": "Na 72%, Cu 16%"}, {"frequency_cm-1": 185, "symmetry": "Au", "allowed_in": "infrared", "gruneisen_parameter": 2.49, "slope_cm-1_per_GPa": 9.9, "kinetic_energy_and_motion": "Na 70%, Cu 16%"}, {"frequency_cm-1": 187, "symmetry": "Bg", "allowed_in": "Raman", "gruneisen_parameter": 1.57, "slope_cm-1_per_GPa": 6.3, "kinetic_energy_and_motion": "O 43%, Na 38%, P 19%"}, {"frequency_cm-1": 198, "symmetry": "Bu", "allowed_in": "infrared", "gruneisen_parameter": 0.31, "slope_cm-1_per_GPa": 1.3, "kinetic_energy_and_motion": "O 50%, Cu 30%, Na 18%"}, {"frequency_cm-1": 206, "symmetry": "Bg", "allowed_in": "Raman", "gruneisen_parameter": 1.68, "slope_cm-1_per_GPa": 7.4, "kinetic_energy_and_motion": "O 45%, Na 39%, P 15%"}, {"frequency_cm-1": 211, "symmetry": "Au", "allowed_in": "infrared", "gruneisen_parameter": 1.49, "slope_cm-1_per_GPa": 6.8, "kinetic_energy_and_motion": "Na 58%, Cu 28%"}, {"frequency_cm-1": 224, "symmetry": "Bu", "allowed_in": "infrared", "gruneisen_parameter": 0.57, "slope_cm-1_per_GPa": 2.7, "kinetic_energy_and_motion": "Cu 41%, O 38%, Na 18%"}, {"frequency_cm-1": 230, "symmetry": "Ag", "allowed_in": "Raman", "gruneisen_parameter": 1.64, "slope_cm-1_per_GPa": 8.1, "kinetic_energy_and_motion": "O 63%, Na 20%, P 17%"}, {"frequency_cm-1": 234, "symmetry": "Bu", "allowed_in": "infrared", "gruneisen_parameter": 1.47, "slope_cm-1_per_GPa": 7.4, "kinetic_energy_and_motion": "Na 65%, O 23%"}, {"frequency_cm-1": 239, "symmetry": "Ag", "allowed_in": "Raman", "gruneisen_parameter": 2.91, "slope_cm-1_per_GPa": 14.9, "kinetic_energy_and_motion": "Na 57%, O 35%"}, {"frequency_cm-1": 244, "symmetry": "Bg", "allowed_in": "Raman", "gruneisen_parameter": 1.34, "slope_cm-1_per_GPa": 7.0, "kinetic_energy_and_motion": "Na 69%, O 30%"}, {"frequency_cm-1": 247, "symmetry": "Bu", "allowed_in": "infrared", "gruneisen_parameter": 1.44, "slope_cm-1_per_GPa": 7.7, "kinetic_energy_and_motion": "Na 55%, O 33%"}, {"frequency_cm-1": 248, "symmetry": "Au", "allowed_in": "infrared", "gruneisen_parameter": 0.99, "slope_cm-1_per_GPa": 5.3, "kinetic_energy_and_motion": "O 41%, Cu 27%, Na 20%"}, {"frequency_cm-1": 261, "symmetry": "Bg", "allowed_in": "Raman", "gruneisen_parameter": 2.08, "slope_cm-1_per_GPa": 11.6, "kinetic_energy_and_motion": "Na 70%, O 23%"}, {"frequency_cm-1": 279, "symmetry": "Au", "allowed_in": "infrared", "gruneisen_parameter": 1.0, "slope_cm-1_per_GPa": 6.0, "kinetic_energy_and_motion": "O 68%, Cu 25%; bends P₂O₇ groups"}, {"frequency_cm-1": 288, "symmetry": "Bg", "allowed_in": "Raman", "gruneisen_parameter": 1.44, "slope_cm-1_per_GPa": 8.9, "kinetic_energy_and_motion": "O 88%; bends P₂O₇ groups"}, {"frequency_cm-1": 292, "symmetry": "Bu", "allowed_in": "infrared", "gruneisen_parameter": 1.64, "slope_cm-1_per_GPa": 10.2, "kinetic_energy_and_motion": "O 47%, Cu 26%, Na 19%"}, {"frequency_cm-1": 303, "symmetry": "Ag", "allowed_in": "Raman", "gruneisen_parameter": 0.86, "slope_cm-1_per_GPa": 5.6, "kinetic_energy_and_motion": "O 92%; bends P₂O₇ groups"}, {"frequency_cm-1": 318, "symmetry": "Au", "allowed_in": "infrared", "gruneisen_parameter": 0.98, "slope_cm-1_per_GPa": 6.7, "kinetic_energy_and_motion": "O 79%; bends P₂O₇ groups"}, {"frequency_cm-1": 334, "symmetry": "Bg", "allowed_in": "Raman", "gruneisen_parameter": 0.5, "slope_cm-1_per_GPa": 3.6, "kinetic_energy_and_motion": "O 91%; bends P₂O₇ groups"}, {"frequency_cm-1": 345, "symmetry": "Ag", "allowed_in": "Raman", "gruneisen_parameter": 0.37, "slope_cm-1_per_GPa": 2.8, "kinetic_energy_and_motion": "O 90%; bends P₂O₇ groups"}, {"frequency_cm-1": 345, "symmetry": "Bu", "allowed_in": "infrared", "gruneisen_parameter": 0.63, "slope_cm-1_per_GPa": 4.7, "kinetic_energy_and_motion": "O 79%; bends P₂O₇ groups"}, {"frequency_cm-1": 354, "symmetry": "Bu", "allowed_in": "infrared", "gruneisen_parameter": 0.77, "slope_cm-1_per_GPa": 5.9, "kinetic_energy_and_motion": "O 57%, Cu 28%"}, {"frequency_cm-1": 382, "symmetry": "Au", "allowed_in": "infrared", "gruneisen_parameter": 0.59, "slope_cm-1_per_GPa": 4.8, "kinetic_energy_and_motion": "O 72%; bends P₂O₇ groups"}, {"frequency_cm-1": 386, "symmetry": "Ag", "allowed_in": "Raman", "gruneisen_parameter": 0.46, "slope_cm-1_per_GPa": 3.8, "kinetic_energy_and_motion": "O 71%, P 28%; bends P₂O₇ groups"}, {"frequency_cm-1": 416, "symmetry": "Au", "allowed_in": "infrared", "gruneisen_parameter": 0.33, "slope_cm-1_per_GPa": 3.0, "kinetic_energy_and_motion": "O 59%, P 21%, Cu 20%; bends P₂O₇ groups"}, {"frequency_cm-1": 458, "symmetry": "Ag", "allowed_in": "Raman", "gruneisen_parameter": 0.19, "slope_cm-1_per_GPa": 1.9, "kinetic_energy_and_motion": "O 87%; bends P₂O₇ groups"}, {"frequency_cm-1": 462, "symmetry": "Au", "allowed_in": "infrared", "gruneisen_parameter": 0.2, "slope_cm-1_per_GPa": 1.9, "kinetic_energy_and_motion": "O 85%; bends P₂O₇ groups"}, {"frequency_cm-1": 470, "symmetry": "Bg", "allowed_in": "Raman", "gruneisen_parameter": 0.14, "slope_cm-1_per_GPa": 1.4, "kinetic_energy_and_motion": "O 76%, P 24%; bends P₂O₇ groups"}, {"frequency_cm-1": 471, "symmetry": "Bu", "allowed_in": "infrared", "gruneisen_parameter": 0.1, "slope_cm-1_per_GPa": 1.0, "kinetic_energy_and_motion": "O 75%, P 24%; bends P₂O₇ groups"}, {"frequency_cm-1": 520, "symmetry": "Bu", "allowed_in": "infrared", "gruneisen_parameter": 0.19, "slope_cm-1_per_GPa": 2.1, "kinetic_energy_and_motion": "O 81%, P 18%; bends P₂O₇ groups"}, {"frequency_cm-1": 523, "symmetry": "Bg", "allowed_in": "Raman", "gruneisen_parameter": 0.29, "slope_cm-1_per_GPa": 3.2, "kinetic_energy_and_motion": "O 87%; bends P₂O₇ groups"}, {"frequency_cm-1": 532, "symmetry": "Ag", "allowed_in": "Raman", "gruneisen_parameter": 0.31, "slope_cm-1_per_GPa": 3.5, "kinetic_energy_and_motion": "O 75%, P 24%; bends P₂O₇ groups"}, {"frequency_cm-1": 558, "symmetry": "Bu", "allowed_in": "infrared", "gruneisen_parameter": 0.21, "slope_cm-1_per_GPa": 2.5, "kinetic_energy_and_motion": "O 71%, P 23%; bends P₂O₇ groups"}, {"frequency_cm-1": 559, "symmetry": "Bg", "allowed_in": "Raman", "gruneisen_parameter": 0.15, "slope_cm-1_per_GPa": 1.7, "kinetic_energy_and_motion": "O 73%, P 27%; bends P₂O₇ groups"}, {"frequency_cm-1": 590, "symmetry": "Bu", "allowed_in": "infrared", "gruneisen_parameter": 0.29, "slope_cm-1_per_GPa": 3.7, "kinetic_energy_and_motion": "O 71%, P 19%; bends P₂O₇ groups"}, {"frequency_cm-1": 596, "symmetry": "Au", "allowed_in": "infrared", "gruneisen_parameter": 0.39, "slope_cm-1_per_GPa": 5.0, "kinetic_energy_and_motion": "O 72%, P 20%; bends P₂O₇ groups"}, {"frequency_cm-1": 598, "symmetry": "Bg", "allowed_in": "Raman", "gruneisen_parameter": 0.29, "slope_cm-1_per_GPa": 3.7, "kinetic_energy_and_motion": "O 76%, P 24%; bends P₂O₇ groups"}, {"frequency_cm-1": 635, "symmetry": "Au", "allowed_in": "infrared", "gruneisen_parameter": 0.23, "slope_cm-1_per_GPa": 3.1, "kinetic_energy_and_motion": "O 82%, P 16%; bends P₂O₇ groups"}, {"frequency_cm-1": 638, "symmetry": "Ag", "allowed_in": "Raman", "gruneisen_parameter": 0.2, "slope_cm-1_per_GPa": 2.8, "kinetic_energy_and_motion": "O 87%; bends P₂O₇ groups"}, {"frequency_cm-1": 762, "symmetry": "Au", "allowed_in": "infrared", "gruneisen_parameter": 0.2, "slope_cm-1_per_GPa": 3.2, "kinetic_energy_and_motion": "O 58%, P 41%; stretches P–O symmetrically"}, {"frequency_cm-1": 771, "symmetry": "Ag", "allowed_in": "Raman", "gruneisen_parameter": 0.18, "slope_cm-1_per_GPa": 3.0, "kinetic_energy_and_motion": "O 56%, P 44%; stretches P–O symmetrically"}, {"frequency_cm-1": 890, "symmetry": "Bg", "allowed_in": "Raman", "gruneisen_parameter": 0.13, "slope_cm-1_per_GPa": 2.5, "kinetic_energy_and_motion": "O 77%, P 23%; stretches P–O antisymmetrically"}, {"frequency_cm-1": 899, "symmetry": "Bu", "allowed_in": "infrared", "gruneisen_parameter": 0.11, "slope_cm-1_per_GPa": 2.2, "kinetic_energy_and_motion": "O 80%, P 20%; stretches P–O antisymmetrically"}, {"frequency_cm-1": 971, "symmetry": "Bg", "allowed_in": "Raman", "gruneisen_parameter": 0.18, "slope_cm-1_per_GPa": 3.7, "kinetic_energy_and_motion": "O 98%; stretches P–O"}, {"frequency_cm-1": 980, "symmetry": "Bu", "allowed_in": "infrared", "gruneisen_parameter": 0.21, "slope_cm-1_per_GPa": 4.5, "kinetic_energy_and_motion": "O 92%; stretches P–O"}, {"frequency_cm-1": 1007, "symmetry": "Au", "allowed_in": "infrared", "gruneisen_parameter": 0.23, "slope_cm-1_per_GPa": 5.0, "kinetic_energy_and_motion": "O 73%, P 27%; stretches P–O"}, {"frequency_cm-1": 1011, "symmetry": "Ag", "allowed_in": "Raman", "gruneisen_parameter": 0.25, "slope_cm-1_per_GPa": 5.5, "kinetic_energy_and_motion": "O 64%, P 36%; stretches P–O antisymmetrically"}, {"frequency_cm-1": 1029, "symmetry": "Bu", "allowed_in": "infrared", "gruneisen_parameter": 0.28, "slope_cm-1_per_GPa": 6.1, "kinetic_energy_and_motion": "O 64%, P 36%; stretches P–O antisymmetrically"}, {"frequency_cm-1": 1046, "symmetry": "Ag", "allowed_in": "Raman", "gruneisen_parameter": 0.23, "slope_cm-1_per_GPa": 5.2, "kinetic_energy_and_motion": "O 75%, P 25%; stretches P–O"}, {"frequency_cm-1": 1068, "symmetry": "Au", "allowed_in": "infrared", "gruneisen_parameter": 0.27, "slope_cm-1_per_GPa": 6.3, "kinetic_energy_and_motion": "O 64%, P 36%; stretches P–O antisymmetrically"}, {"frequency_cm-1": 1132, "symmetry": "Bg", "allowed_in": "Raman", "gruneisen_parameter": 0.24, "slope_cm-1_per_GPa": 5.7, "kinetic_energy_and_motion": "O 60%, P 40%; stretches P–O antisymmetrically"}, {"frequency_cm-1": 1173, "symmetry": "Bu", "allowed_in": "infrared", "gruneisen_parameter": 0.27, "slope_cm-1_per_GPa": 6.7, "kinetic_energy_and_motion": "O 58%, P 42%; stretches P–O antisymmetrically"}, {"frequency_cm-1": 1183, "symmetry": "Bg", "allowed_in": "Raman", "gruneisen_parameter": 0.3, "slope_cm-1_per_GPa": 7.6, "kinetic_energy_and_motion": "O 58%, P 42%; stretches P–O antisymmetrically"}, {"frequency_cm-1": 1184, "symmetry": "Au", "allowed_in": "infrared", "gruneisen_parameter": 0.29, "slope_cm-1_per_GPa": 7.2, "kinetic_energy_and_motion": "O 56%, P 44%; stretches P–O antisymmetrically"}, {"frequency_cm-1": 1199, "symmetry": "Ag", "allowed_in": "Raman", "gruneisen_parameter": 0.29, "slope_cm-1_per_GPa": 7.6, "kinetic_energy_and_motion": "O 57%, P 43%; stretches P–O antisymmetrically"}], "bulk_modulus_GPa": 47, "percent_change_of_axes_for_1_percent_of_volume": {"a": 0.32, "b": 0.34, "c": 0.47}}, "structure": {"cell": {"a": 14.594, "b": 5.749, "c": 7.984, "beta": 114.61}, "sites": [["Na", "8f", 0.2289, 0.1397, 0.2984], ["Cu", "4a", 0, 0, 0], ["P", "8f", 0.1052, 0.342, 0.8443], ["O", "4e", 0, 0.5179, 0.25], ["O", "8f", 0.1015, 0.2159, 0.0101], ["O", "8f", 0.1086, 0.1687, 0.6996], ["O", "8f", 0.1892, 0.4848, 0.3985]], "relaxed_in": "r²SCAN", "starting_structure": "a measured one from the Crystallography Open Database"}, "ground_state": {"method": "r²SCAN", "program": "dft", "energy_above_hull_meV_per_atom": 0, "magnetic_order": "antiferromagnetic"}, "notes_on_the_results": {"notes": ["A separate calculation of its harmonic spectrum, by frozen waves, found no imaginary mode at its own wavevectors.", "The remaining notes are on the crystal's structure and ground state.", "Without a U, the gap in r²SCAN of a compound with moments on an open d shell can be several times too narrow."]}, "run_times": {"this_property": ["r²SCAN relaxation in a fixed cell, 7 runs (24 atoms, 135 k-points, spin-polarised): from 37 s (2 steps) to 1.8 min (5 steps) on 16 vCPUs (AMD EPYC), summing to 8.8 min.", "r²SCAN finite-difference Γ-point phonons with their ground state, 3 runs (24 atoms, 60 k-points, spin-polarised): 11 to 22 min each on 16 vCPUs, summing to 54 min.", "Together these used 17 vCPU-hours."]}}